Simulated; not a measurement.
{"formula": "RbC2N7O6", "space_group": "P-1", "property": "electric field gradients and quadrupole couplings", "method": {"name": "r²SCAN", "program": "dft", "known_error": "In our tests on 74 crystals, 83 quadrupole couplings of various elements lay typically 10% from the measured ones, and within 25% four times in five, though small ones can be far off."}, "notes": ["The gradients are for atoms at rest. Vzz is the tensor's principal value of largest size. A coupling is the size of eQVzz/h, for the isotope's tabulated quadrupole moment Q (Stone, IAEA, INDC(NDS)-0833, 2021). A site's number counts its element's sites in the structure's order.", "The remaining notes are on the crystal's structure and ground state.", "The gap in r²SCAN is typically 20 to 30% too narrow, by our tests."], "caution": "Some of these results are doubtful; see the notes after them.", "structure": {"cell": {"a": 5.901, "b": 7.608, "c": 9.955, "alpha": 84.98, "beta": 78.24, "gamma": 88.39}, "sites": [["Rb", "2i", 0.2426, 0.2029, 0.3354], ["C", "2i", 0.3396, 0.2809, 0.777], ["C", "2i", 0.4822, 0.7035, 0.3492], ["N", "2i", 0.1633, 0.1384, 0.7654], ["N", "2i", 0.2077, 0.4527, 0.8146], ["N", "2i", 0.2155, 0.6206, 0.5138], ["N", "2i", 0.2684, 0.7845, 0.5288], ["N", "2i", 0.3468, 0.5657, 0.4001], ["N", "2i", 0.4369, 0.2158, 0.9087], ["N", "2i", 0.437, 0.8411, 0.4254], ["O", "2i", 0.0009, 0.5471, 0.1684], ["O", "2i", 0.0633, 0.1671, 0.671], ["O", "2i", 0.1421, 0.0122, 0.8497], ["O", "2i", 0.3265, 0.2592, 0.0173], ["O", "2i", 0.3307, 0.5728, 0.8265], ["O", "2i", 0.3898, 0.8742, 0.1108]], "relaxed_in": "r²SCAN", "starting_structure": "a measured one from the Crystallography Open Database"}, "values": {"sites": {"Rb": {"Vzz_1e21_V_per_m2": -2.78, "asymmetry": 0.83, "isotope": "87Rb", "quadrupole_coupling_size_MHz": 8.96, "highest_NQR_line_MHz": 4.97}, "C1": {"Vzz_1e21_V_per_m2": -2.93, "asymmetry": 0.04}, "C2": {"Vzz_1e21_V_per_m2": 0.59, "asymmetry": 0.12}, "N1": {"Vzz_1e21_V_per_m2": -0.9, "asymmetry": 0.73, "Vzz_axis": "at 63° to its shortest bond (to O)", "isotope": "14N", "quadrupole_coupling_size_MHz": 0.446, "highest_NQR_line_MHz": 0.416}, "N2": {"Vzz_1e21_V_per_m2": -0.89, "asymmetry": 0.75, "Vzz_axis": "at 63° to its shortest bond (to O)", "isotope": "14N", "quadrupole_coupling_size_MHz": 0.439, "highest_NQR_line_MHz": 0.411}, "N3": {"Vzz_1e21_V_per_m2": -9.26, "asymmetry": 0.45, "Vzz_axis": "at 53° to its shortest bond (to N)", "isotope": "14N", "quadrupole_coupling_size_MHz": 4.58, "highest_NQR_line_MHz": 3.94}, "N4": {"Vzz_1e21_V_per_m2": -8.88, "asymmetry": 0.5, "Vzz_axis": "at 53° to its shortest bond (to N)", "isotope": "14N", "quadrupole_coupling_size_MHz": 4.39, "highest_NQR_line_MHz": 3.84}, "N5": {"Vzz_1e21_V_per_m2": -8.8, "asymmetry": 0.32, "Vzz_axis": "at 61° to its shortest bond (to N)", "isotope": "14N", "quadrupole_coupling_size_MHz": 4.35, "highest_NQR_line_MHz": 3.61}, "N6": {"Vzz_1e21_V_per_m2": -1.5, "asymmetry": 0.28, "Vzz_axis": "at 63° to its shortest bond (to O)", "isotope": "14N", "quadrupole_coupling_size_MHz": 0.739, "highest_NQR_line_MHz": 0.606}, "N7": {"Vzz_1e21_V_per_m2": -8.77, "asymmetry": 0.29, "Vzz_axis": "at 61° to its shortest bond (to N)", "isotope": "14N", "quadrupole_coupling_size_MHz": 4.34, "highest_NQR_line_MHz": 3.56}, "O1": {"Vzz_1e21_V_per_m2": -22.5, "asymmetry": 0.55, "isotope": "17O", "quadrupole_coupling_size_MHz": 13.9, "highest_NQR_line_MHz": 3.97}, "O2": {"Vzz_1e21_V_per_m2": -21.4, "asymmetry": 0.63, "isotope": "17O", "quadrupole_coupling_size_MHz": 13.3, "highest_NQR_line_MHz": 3.73}, "O3": {"Vzz_1e21_V_per_m2": -22.5, "asymmetry": 0.54, "isotope": "17O", "quadrupole_coupling_size_MHz": 13.9, "highest_NQR_line_MHz": 3.97}, "O4": {"Vzz_1e21_V_per_m2": -21.9, "asymmetry": 0.61, "isotope": "17O", "quadrupole_coupling_size_MHz": 13.5, "highest_NQR_line_MHz": 3.82}, "O5": {"Vzz_1e21_V_per_m2": -21.9, "asymmetry": 0.62, "isotope": "17O", "quadrupole_coupling_size_MHz": 13.5, "highest_NQR_line_MHz": 3.81}, "O6": {"Vzz_1e21_V_per_m2": -22.2, "asymmetry": 0.54, "isotope": "17O", "quadrupole_coupling_size_MHz": 13.7, "highest_NQR_line_MHz": 3.92}}}, "ground_state": {"method": "r²SCAN", "program": "dft", "energy_above_hull_meV_per_atom": 732, "magnetic_order": "none"}, "notes_on_the_results": {"notes": ["By Löwdin's projections, N3's p orbital along the axis of Vzz holds 1.49 electrons, and the two across it 1.06 each on average; N4's p orbital along the axis of Vzz holds 1.49 electrons, and the two across it 1.08 each on average; N5's p orbital along the axis of Vzz holds 1.55 electrons, and the two across it 1.11 each on average. These counts move charge from anions to cations, so they compare only between sites with like neighbours, and to about 0.03 electron. In our tests such counts followed large changes of a gradient, but not always those of about 10%.", "Where the asymmetry is near 1, Vzz's sign and axis say little."]}, "run_times": {"this_property": ["r²SCAN single point with electric field gradients (32 atoms, 90 k-points): 18 s on 16 vCPUs (AMD EPYC).", "r²SCAN single point (32 atoms, 90 k-points): 23 s on 16 vCPUs (AMD EPYC).", "Together these used 11 vCPU-minutes."]}}